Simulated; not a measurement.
{"formula": "K2Mg(CO3)2", "space_group": "R-3m", "property": "the elastic constants, and the bulk, shear and Young's moduli, in a hybrid", "method": {"name": "small strains in a hybrid, starting from the crystal as relaxed in r²SCANh", "program": "dft", "run_in": "r²SCANh", "as_run": ["The DFT code strained the relaxed crystal in r²SCANh. Its stresses are corrected for a coarse k-mesh by runs of r²SCAN."], "by_quantity": ["bulk modulus: r²SCANh, Hill's mean"], "in_general": "The crystal is strained slightly along each independent direction, in the hybrid that relaxed it and its own magnetic order. Each cell's atoms are relaxed on a coarse k-mesh, and r²SCAN's change of stress on a fine one corrects for that, except in a magnetic or correlated insulator, or where a strain nearly closes r²SCAN's gap. The moduli are Hill's means at 0 K. The DFT code relaxes the crystal and each strained cell's atoms, and gives the stresses. Our own scripts combine them and fit the constants."}, "notes": ["The DFT code strained the relaxed crystal in r²SCANh. Its stresses are corrected for a coarse k-mesh by runs of r²SCAN."], "caution": "Some of these results are doubtful; see the notes after them.", "values": {"bulk_modulus_in_GPa": 65, "shear_modulus_in_GPa": 28, "Young's_modulus_in_GPa": 74}, "structure": {"cell": {"a": 5.139, "c": 17.194}, "sites": [["K", "6c", 0, 0, 0.2101], ["Mg", "3a", 0, 0, 0], ["C", "6c", 0, 0, 0.4038], ["O", "18h", 0.1442, 0.8558, 0.5949]], "relaxed_in": "r²SCANh", "starting_structure": "a calculated one from the Materials Project"}, "notes_on_the_results": {"notes": ["Elastic constants in GPa (atoms relaxed under strains of about 1%, x along a and y in the plane of a and b): C₁₁ = 182, C₁₂ = 55.8, C₁₃ = 31.8, C₃₃ = 64.5, C₄₄ = 10.4, C₁₄ = 0.7.", "A polycrystal, by Hill's mean: bulk modulus 64.8 GPa, shear modulus 28.3 GPa, Young's modulus 74.1 GPa, Poisson's ratio 0.31. The crystal is so anisotropic that the mean is only a rough guide, since Reuss's and Voigt's bounds put the shear modulus between 19.3 and 37.3 GPa.", "Held at r²SCANh's lattice and not its own, and with its atoms relaxed, r²SCAN gives a bulk modulus of 66.3 GPa and a shear modulus of 27.4 GPa."]}, "run_times": {"this_calculation": ["r²SCAN relaxation in a fixed cell for the elastic constants (11 atoms, 196 k-points, 5 steps): 11 s on 4 vCPUs (AMD EPYC).", "r²SCAN relaxation in a fixed cell for the elastic constants, 4 runs (11 atoms, 196 k-points, 6 steps): 10 to 19 s each on 16 vCPUs, summing to 56 s.", "r²SCANh relaxation in a fixed cell for the elastic constants, 4 runs (11 atoms, 25 k-points, 4 steps): 8 to 14 s each on 16 vCPUs, summing to 43 s.", "r²SCAN single point for the elastic constants, 8 runs (11 atoms): from 5 s (25 k-points) to 12 s (196 k-points) on 4 vCPUs, summing to 62 s.", "Together these used 31 vCPU-minutes."]}}